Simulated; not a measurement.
{"material": "amorphous Si₉₂P₈ oxide", "nominal_atomic_percent": {"O": 67.11, "P": 2.63, "Si": 30.26}, "how_its_cells_were_made": "The learned potential PET-MAD-S 1.6 cooled 6 melts of about 100 atoms (starting temperature 4200 to 4500 K) at 93 to 99 K/ps, with its pressure corrected to DFT's, to 45% of their starting temperature, and then to 300 K in a few ps. VASP, in r²SCAN+rVV10 without spin, then relaxed each glass's atoms and volume at 0 K. Springs kept the hot anions from pairing. So fast a quench leaves more disorder than a real glass has, and the composition may really crystallise or unmix.", "cell": "Number 3 of 6. One cell's values scatter about the glass's.", "atoms_in_the_cell": {"O": 67, "P": 2, "Si": 31}, "structure": {"method": "A learned potential's quench, last relaxed in r²SCAN+rVV10 by our DFT code.", "cubic_cell_side_angstrom": 11.262, "positions_angstrom": {"O": [[6.1, 1.82, 1.76], [0.77, 5.01, 4.81], [7.45, 10.34, 6.52], [6.74, 6.28, 10.18], [3.73, 7.68, 3.64], [8.31, 5.98, 1.12], [6.37, 1.98, 9.98], [3.99, 4.12, 10.36], [10.99, 0.51, 0.49], [5.3, 0.03, 5.19], [10.58, 10.2, 2.56], [8.61, 8.26, 2.27], [5.91, 4.88, 0.8], [1.84, 3.4, 0.38], [11.17, 9.43, 10.61], [4.17, 6.64, 10.76], [0.74, 9.36, 6.85], [2.12, 10.75, 11.14], [9.47, 1.32, 2.52], [3.36, 1.59, 10.32], [3.43, 5.17, 1.49], [8.14, 6.58, 8.09], [10.33, 3.64, 3.46], [6.54, 8.82, 0.56], [10.94, 8.36, 4.59], [3.41, 8.54, 1.07], [7.47, 0.05, 11.26], [10.15, 7.43, 6.86], [6.05, 8.1, 8.6], [1.8, 3.25, 9.04], [6.24, 7.6, 3.05], [5.7, 8.77, 5.29], [8.94, 1.77, 10.19], [4.83, 10.91, 0.25], [10.58, 3.94, 9.72], [0.35, 0.39, 9.29], [2.39, 3.26, 2.96], [5.52, 3.64, 3.6], [3.83, 10.17, 3.16], [7.85, 3.42, 2.65], [4.95, 10.04, 7.5], [3.07, 1.16, 4.24], [6.71, 10.28, 2.38], [1.19, 0.63, 6.87], [0.82, 1.18, 2.73], [3.65, 8.86, 9.6], [1.61, 7.46, 10.66], [1.53, 8.86, 2.81], [0.88, 5.17, 2.16], [3.87, 7.55, 7.3], [0.72, 10.69, 4.61], [0.58, 4.84, 7.43], [3.2, 1.14, 1.62], [10.41, 7.22, 9.48], [8.07, 4.16, 10.55], [10.05, 6.19, 3.15], [9.83, 0.05, 7.31], [10.87, 2.42, 7.73], [8.89, 9.12, 8.43], [5.14, 6.27, 5.27], [2.99, 10.25, 5.68], [9.89, 3.32, 0.91], [5.57, 5.64, 7.77], [7.68, 0.16, 8.83], [10.61, 7.3, 0.82], [3.08, 5.15, 6.49], [1.39, 7.03, 6.17]], "P": [[7.5, 1.08, 10.07], [6.36, 2.94, 2.65]], "Si": [[7.3, 5.33, 0.06], [5.88, 10.12, 6.16], [2.76, 3.08, 10.32], [8.48, 10.52, 7.75], [6.29, 10.46, 0.77], [3.13, 8.79, 2.64], [10.79, 0.47, 2.09], [11.15, 0.84, 7.82], [2.13, 4.26, 1.74], [9.42, 6.93, 1.84], [11.16, 5.04, 3.45], [0.02, 7.83, 10.71], [4.4, 6.11, 6.71], [3.84, 11.05, 4.53], [9.39, 2.91, 2.38], [6.61, 6.59, 8.62], [0.34, 3.64, 8.49], [3.42, 0.44, 0.2], [0.56, 10.89, 10.69], [0.15, 8.04, 6.11], [4.41, 5.21, 0.21], [1.46, 10.56, 6.04], [5.21, 7.57, 4.31], [7.05, 8.66, 2.14], [9.41, 3.29, 10.62], [9.39, 7.59, 8.26], [2.36, 1.66, 2.88], [4.57, 8.65, 8.27], [1.49, 5.43, 6.22], [3.17, 7.91, 10.85], [0.29, 9.49, 3.62]]}}, "density": {"method": "The volume that VASP's r²SCAN+rVV10 gave after the learned potential's quench.", "known_error": "It was 4% from the measured density (root mean square) in 45 oxide glasses and dense films.", "g_per_cm3": 2.33}, "thermal_conductivity": {"method": "Calculated by the harmonic theory of Allen and Feldman, in r²SCAN+rVV10 without spin, by our plane-wave PAW DFT code. That relaxed the cell's atoms again at its volume, to 0.003 eV/Å, and found its force constants by perturbation theory, at 500 eV and Γ. They were interpolated to 4×4×4 wavevectors, with the long-ranged forces of the Born charges. A mode's diffusivity sums its couplings to the others by the heat flux, and we gave that sum's delta function a Gaussian's standard deviation of 1.5 meV, which is four spacings of the lower half of the modes. The modes have Bose–Einstein statistics, and the structure is frozen at every temperature. Anharmonicity, the long free paths of sound waves, any electrons' heat and a film's interfaces are left out.", "known_error": "It usually reads low, and it failed its check on films. For about 55 bulk oxide glasses at room temperature, it gave a median 0.8 of the measured value, and 0.65 to 1.1 for eight in ten. About a quarter of those were measured as diffusivities, which we multiplied by our own heat capacities. For 19 oxide and nitride films the median was 0.8 too, but that range was 0.5 to 1.6, and it predicted the changes between one laboratory's films no better than assuming none. In–Zn and In–Ga–Zn oxides read 0.45 to 0.75, and no oxide of Hf or Zr could be checked. Other temperatures are nearly unchecked, and the cold values can be much lower still, as Si₃N₄'s was at 100 K.", "at_300_k_w_per_m_k": 0.911, "along_x_y_and_z_at_300_k_w_per_m_k": [1.01, 0.778, 0.941], "by_temperature_w_per_m_k": {"100 K": 0.452, "150 K": 0.63, "200 K": 0.753, "250 K": 0.843, "300 K": 0.911, "400 K": 1.0, "500 K": 1.06, "600 K": 1.1}}, "dielectric_response": {"method": "Perturbation theory in r²SCAN+rVV10 by our DFT code, on a shifted 2×2×2 mesh, with the ions' part from the harmonic modes at Γ. One soft mode can dominate that part in a cell.", "known_error": "These weren't themselves checked against measurements. In 356 oxide cells both constants were a median 2% above those of a method in VASP, whose static constant erred by about 25% against measured oxides. That one was 1.6 to 1.8 times too high for five of nine films with much La or Zr, and only 0.4 to 0.6 of the four highest measured constants, those of Nb₂O₅, SrTa₂O₆, LaLuO₃ and a bismuth borate.", "electronic_dielectric_constant": 2.21, "static_dielectric_constant": 3.99, "mean_born_charges_e": {"O": -1.57, "P": 2.97, "Si": 3.21}}, "run_times": ["r²SCAN+rVV10 relaxation, perturbation theory with a field and Allen–Feldman sums in our DFT code (100 atoms): 431 s on 16 vCPUs (AMD EPYC)."]}